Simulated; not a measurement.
{"formula": "Mn3Ti3Sb2O16", "space_group": "P1", "property": "magnetic ordering temperature, exchange couplings and magnons", "method": {"name": "r²SCAN+U (U = 1.7 eV on Mn and 1.4 eV on Ti) fit to collinear orders' energies, with a classical Monte Carlo", "program": "The DFT code and UppASD 6.0.2", "known_error": "On oxides and fluorides with a U it was mostly too low, and came within a quarter of the measured ordering temperature for 7 of 9 in our first test but only 1 of 11 in a second, where it gave 0.1 to 2 times the measured one, and it was far too high for a ferromagnetic iodide."}, "notes": ["The couplings are from the energies of collinear orders, with the relaxed crystal held. 45 runs were made, in cells of up to 48 atoms. The k-meshes have 18 to 40 points.", "The Curie–Weiss temperature is much rougher than an ordering temperature, and can have the wrong sign where couplings compete.", "A coupling's neighbours are the number of such pairs that an atom of its first site has, on average.", "With a U the couplings and magnons may still be too strong. Classical spins order too low, which can hide that in the temperature.", "An element's sites are numbered as they come in the structure.", "The values leave out spin–orbit coupling.", "The remaining notes are on the crystal's structure and ground state.", "In our tests on oxides, the gap in r²SCAN with a U missed measured ones by 0.5 eV on average, and was about as often too wide as too narrow.", "r²SCAN+U can choose the wrong magnetic order, or give one to a crystal that really has none."], "structure": {"cell": {"a": 5.854, "b": 5.935, "c": 9.24, "alpha": 90.74, "beta": 90.37, "gamma": 119.03}, "sites": [["Mn", "1a", 0, 0, 0], ["Mn", "1a", 0.1642, 0.3296, 0.4961], ["Mn", "1a", 0.5014, 0.5122, 0.0025], ["Ti", "1a", 0.1729, 0.8293, 0.5043], ["Ti", "1a", 0.5116, 0.0179, 0.0018], ["Ti", "1a", 0.6717, 0.3353, 0.5036], ["Sb", "1a", 0.0106, 0.5103, 0.7814], ["Sb", "1a", 0.6627, 0.8143, 0.2781], ["O", "1a", 0.1716, 0.8349, 0.896], ["O", "1a", 0.1829, 0.3567, 0.889], ["O", "1a", 0.2949, 0.6711, 0.6369], ["O", "1a", 0.332, 0.1684, 0.5928], ["O", "1a", 0.3363, 0.1805, 0.0938], ["O", "1a", 0.3727, 0.6849, 0.1254], ["O", "1a", 0.504, 0.4984, 0.3932], ["O", "1a", 0.5067, 0.9856, 0.3958], ["O", "1a", 0.6667, 0.8259, 0.9016], ["O", "1a", 0.6794, 0.3415, 0.8955], ["O", "1a", 0.7853, 0.6513, 0.1316], ["O", "1a", 0.8036, 0.1093, 0.1344], ["O", "1a", 0.85, 0.6416, 0.6311], ["O", "1a", 0.8591, 0.2198, 0.6332], ["O", "1a", 0.9851, 0.9649, 0.3896], ["O", "1a", 0.9992, 0.4918, 0.398]], "relaxed_in": "r²SCAN+U (U = 1.7 eV on Mn and 1.4 eV on Ti)", "starting_structure": "a calculated one from the Alexandria database"}, "values": {"curie_temperature_K": 28, "mean_field_temperature_K": 73, "curie_weiss_temperature_K": 57, "model_keeps_the_order": true, "magnon_bandwidth_meV": 21, "spin_wave_stiffness_meV_Å2": 18, "exchange_stiffness_pJ_per_m": 0.29, "mean_spins_with_what_they_induce_μB": {"Mn1": 4.0, "Mn2": 4.0, "Mn3": 3.0}, "chief_couplings": [{"pair": "Mn1–Mn3", "distance_Å": 2.95, "neighbours": 1, "J_meV": 9.8}, {"pair": "Mn1–Mn3", "distance_Å": 3.03, "neighbours": 1, "J_meV": 7.0}, {"pair": "Mn1–Mn3", "distance_Å": 5.02, "neighbours": 1, "J_meV": 0.05}, {"pair": "Mn1–Mn3", "distance_Å": 5.14, "neighbours": 1, "J_meV": 0.23}, {"pair": "Mn1–Mn2", "distance_Å": 4.86, "neighbours": 1, "J_meV": 0.08}, {"pair": "Mn1–Mn2", "distance_Å": 4.99, "neighbours": 1, "J_meV": -0.14}, {"pair": "Mn1–Mn2", "distance_Å": 6.47, "neighbours": 1, "J_meV": 0.47}, {"pair": "Mn1–Mn2", "distance_Å": 6.47, "neighbours": 1, "J_meV": 0.14}, {"pair": "Mn1–Mn2", "distance_Å": 6.47, "neighbours": 1, "J_meV": 0.1}, {"pair": "Mn1–Mn2", "distance_Å": 6.53, "neighbours": 1, "J_meV": 0.44}, {"pair": "Mn2–Mn3", "distance_Å": 4.9, "neighbours": 1, "J_meV": -0.07}, {"pair": "Mn2–Mn3", "distance_Å": 4.96, "neighbours": 1, "J_meV": 0.41}, {"pair": "Mn2–Mn3", "distance_Å": 6.35, "neighbours": 1, "J_meV": 1.3}, {"pair": "Mn2–Mn3", "distance_Å": 6.4, "neighbours": 1, "J_meV": 0.17}, {"pair": "Mn2–Mn3", "distance_Å": 6.5, "neighbours": 1, "J_meV": 0.7}, {"pair": "Mn2–Mn3", "distance_Å": 6.56, "neighbours": 1, "J_meV": 0.07}, {"pair": "Mn1–Mn1", "distance_Å": 5.85, "neighbours": 2, "J_meV": -0.33}, {"pair": "Mn1–Mn1", "distance_Å": 5.93, "neighbours": 2, "J_meV": 0.8}, {"pair": "Mn1–Mn1", "distance_Å": 5.98, "neighbours": 2, "J_meV": 1.1}, {"pair": "Mn2–Mn2", "distance_Å": 5.85, "neighbours": 2, "J_meV": -0.24}, {"pair": "Mn2–Mn2", "distance_Å": 5.93, "neighbours": 2, "J_meV": 1.7}, {"pair": "Mn2–Mn2", "distance_Å": 5.98, "neighbours": 2, "J_meV": 0.38}, {"pair": "Mn3–Mn3", "distance_Å": 5.93, "neighbours": 2, "J_meV": -0.44}, {"pair": "Mn3–Mn3", "distance_Å": 5.98, "neighbours": 2, "J_meV": 0.09}]}, "ground_state": {"method": "r²SCAN+U", "program": "dft", "energy_above_hull_meV_per_atom": 111, "magnetic_order": "ferromagnetic"}, "notes_on_the_results": {"notes": ["They are fitted to E = −Σ J e·e over pairs of unit vectors, so a positive J favours parallel spins. There are 25 couplings, out to 6.6 Å, which take in those of longer bonds. Of the couplings, 1 is too small to tell from none, and taken as none. The fit misses the energies by 0.04 meV per spin, where those energies span 14 meV per spin.", "All of one atom's couplings add up to: Mn1 +21.2, Mn2 +7.31, Mn3 +18.9 meV.", "In the model this order is stable against every small turn, so no spiral, canting or other order lies lower.", "The magnons are from linear spin-wave theory without anisotropy. Their stiffness is the geometric mean of three principal values that run from 8.1 to 48 meV Å².", "With the same couplings, quantum spins that all had one S would have mean-field and Curie–Weiss temperatures (S + 1)/S times as large as these classical ones. But the model's moments differ in size, and if the real spins do too, no such factor holds."]}, "run_times": {"this_property": ["r²SCAN+U single point, 45 runs (spin-polarised): from 17 s (24 atoms, 40 k-points) to 92 s (48 atoms, 24 k-points) on 16 vCPUs, summing to 28 min.", "UppASD, classical Heisenberg Monte Carlo temperature scan with the model's ground state and spin waves (3 spins and 24 couplings per cell, supercells of some thousands of spins): 26 s on 16 vCPUs (AMD EPYC).", "Together these used 7.7 vCPU-hours."]}}